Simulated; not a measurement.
{"title": "Dissociative adsorption, on bare Ru(0001): CoCp₂ dissociates at its bond to Cp", "sort": "dissociative adsorption", "process": "Steps of this sort occur in chemical vapour and atomic layer deposition. These molecules and this surface are one of many combinations that were calculated for comparison, and need not be a working process.", "equation": "CoCp₂ → Co(C₅H₅)* + C₅H₅*", "notation": "A star marks what is bound to the surface. Cp is cyclopentadienyl.", "surface": "bare Ru(0001)", "molecules": ["CoCp₂, bis(cyclopentadienyl)cobalt"], "series": [{"series": "on several surfaces: CoCp₂ dissociates at its bond to Cp", "what_changes": "the surface", "here": "bare Ru(0001)"}, {"series": "on bare Ru(0001): M(C₅H₅)₂ dissociates at its bond to Cp", "what_changes": "the central atom M", "here": "Co"}], "method": {"slab": "The slab was cut from the bulk crystal, with 4 atomic layers. The lowest 2 are held at the bulk's places. The cell has r²SCAN+rVV10's own lattice constants. For this record DFT relaxed all but the 32 held atoms of the slab's 64 (Ru₆₄), in a periodic cell of 10.79 by 10.79 Å at 120° (1.01 nm²) that is 25 Å high.", "dft": "Plane-wave PAW DFT in our DFT code, with a cutoff of 510 eV (around which the plane waves fade out), a 3×3 mesh of k-points shifted from Γ by 0.5 and 0.5 of a step, Gaussian smearing of 0.2 eV and a dipole correction. Each gas is one molecule in a box, at the same cutoff. Structures were converged on r²SCAN+rVV10's own forces, to 0.03 eV/Å unless a doubt says otherwise, by our optimiser, in which a learned potential only chooses the next point. Each energy is then a single point with a search for lower electronic states, magnetic ones included. The values in rev-vdW-DF2 and RPBE are such single points on r²SCAN+rVV10's structures, and not those methods' own minima or saddles. RPBE has no dispersion term, so can put a state that dispersion binds, as it does a large adsorbed molecule, far too high.", "search": "Paths were searched with the potential PET-MAD (PET-MAD-S 1.6, learned from r²SCAN without spin), with D3(BJ) added. From 6 choices of reacting atoms it relaxed 336 poses with the bonds half made, tried to climb from 63 of them to saddles, and drove the bonds from 30 other starts, and found 4 paths, repeats included. The choices were of these sorts: over one Ru atom; with the molecule's Co brought to a Ru atom bonded to nine Ru, and its C to a Ru atom bonded to nine Ru. A second learned potential made 150 further searches for saddles and relaxed 200 poses of the adsorbed gas. The path that is given began as the second potential's proposal. 3 of the lowest paths were then tried in DFT. The record gives one that runs downhill from the gas if there is one, and otherwise the lowest, preferring those without side reactions. Each saddle has a negative curvature in DFT, and was followed down on both sides. A lower path, or another reaction altogether, may exist. Any barrier between the gas and the path's start wasn't searched for in DFT.", "zero_point_terms": "They are harmonic, from the vibrations of 13 atoms at and around the reacting bonds, with all the others held. Each is for r²SCAN+rVV10's own states, and needn't suit a method whose value is between others. None is given for a value whose free molecule isn't wholly among those atoms. ", "warnings": "The optimiser's points go through the program's interface for dynamics, which can warn of a trajectory's energy whenever the search jumps to an unrelated structure. A real change of electronic state at a given structure shows against its single point, and is then listed as a doubt."}, "known_errors": ["This sort of step missed our check against measurements. Against 10 barriers from the gas to the dissociation of H₂, CH₄ and NH₃ on elemental metals, derived from experiments, r²SCAN+rVV10 was off by 0.34 eV on average (55% of their mean size), and too low in 9. Of 24 differences over 0.3 eV between those cases, r²SCAN+rVV10 had the right sign in 24, and was off by 0.26 eV (35%) on average. Most of the references are for a rigid face, where ours relaxes. That of H₂ on Ru is on the way in from the gas, where ours is a later saddle. No precursor was checked.", "In 97 random steps of this kind, searched with one potential, a second search with twice the tries found a path more than 0.1 eV lower, or one with no barrier, in 16, where barriers averaged 0.9 eV. Three slower ones hadn't ended, and neither search can find a mechanism that wasn't among its routes.", "On our structures, mostly of non-metals, VASP's single points repeated 133 of r²SCAN+rVV10's barriers to 0.008 eV on average (1% of their mean size), and 159 reaction energies to 0.012 eV (1%). A finer k-mesh moved such values by under 0.01 eV on average (under 1%), and by 0.17 eV at most.", "Energies are electronic ones, extrapolated to no smearing, with no zero-point, thermal or entropy terms and no spin–orbit coupling. They hold for this slab and coverage, and the slab's size wasn't varied for this case."], "doubts": ["Some of these results are doubtful; see the notes after them."], "reacting_bonds": {"site_and_mechanism": "with the molecule's Co brought to a Ru atom bonded to nine Ru, and its C to a Ru atom bonded to nine Ru (as the search began, since a pair that it drew together doesn't meet on the path)", "bonds_to_break": ["Co65–C66", "Co65–C67", "Co65–C68", "Co65–C69", "Co65–C70"], "pairs_that_the_search_drew_together": ["Co65–Ru55", "C66–Ru51"]}, "outcome": "One saddle was found on the path.", "values": [{"quantity": "barrier", "definition": "The energy of the saddle less that of intermediate 1.", "eV": {"r²SCAN+rVV10": 0.47, "rev-vdW-DF2": 0.65, "RPBE": 0.64}, "agreement": "The slab's 2 methods with dispersion span 0.18 eV, or 38% of r²SCAN+rVV10's value.", "zero_point_term_to_add_eV": {"r²SCAN+rVV10": -0.03}}, {"quantity": "saddle's energy from the gas", "definition": "The energy of the saddle less that of the reactants apart. It's negative where the saddle lies below the gas's level.", "eV": {"r²SCAN+rVV10": -1.45, "rev-vdW-DF2": -1.01, "RPBE": 0.67}, "agreement": "The slab's 2 methods with dispersion agree on the sign, and span 0.44 eV, or 30% of r²SCAN+rVV10's value. RPBE, without dispersion, has the opposite sign to r²SCAN+rVV10."}, {"quantity": "reverse barrier", "definition": "The energy of the saddle less that of the path's end.", "eV": {"r²SCAN+rVV10": 2.73, "rev-vdW-DF2": 2.9, "RPBE": 2.31}, "agreement": "The slab's 2 methods with dispersion span 0.17 eV, or 6% of r²SCAN+rVV10's value.", "zero_point_term_to_add_eV": {"r²SCAN+rVV10": -0.08}}, {"quantity": "adsorption energy", "definition": "The energy of intermediate 1 less that of the reactants apart. It's negative where the gas binds, before it reacts. Only places near the reacting sites were searched.", "eV": {"r²SCAN+rVV10": -1.92, "rev-vdW-DF2": -1.66, "RPBE": 0.03}, "agreement": "The slab's 2 methods with dispersion agree on the sign, and span 0.26 eV, or 14% of r²SCAN+rVV10's value."}, {"quantity": "reaction energy", "definition": "The energy of the path's end less that of the reactants apart. It's negative where the step releases energy. The product is the minimum in which this path ends, and may not be the lowest.", "eV": {"r²SCAN+rVV10": -4.18, "rev-vdW-DF2": -3.91, "RPBE": -1.64}, "agreement": "The slab's 2 methods with dispersion agree on the sign, and span 0.27 eV, or 6% of r²SCAN+rVV10's value. RPBE, without dispersion, has the same sign as r²SCAN+rVV10."}, {"quantity": "reaction energy to the lowest product found", "definition": "The same equation's energy, to the lowest product of a separate search over sites and conformers, which a learned potential proposed and DFT relaxed. No path to that product was calculated. This case's series take this value. Its route or site, before it relaxed: with the molecule's Co brought to a Ru atom bonded to nine Ru, and its C to a Ru atom bonded to nine Ru. In it Co65 is bonded to C79, C78, C76, C80, C77, Ru60, Ru59 and Ru55; C66 is bonded to H71, C67, C70 and Ru51; C67 is bonded to H72, C66, C68 and Ru51; C68 is bonded to H73, C69, C67 and Ru63; C69 is bonded to H74, C70, C68 and Ru62; C70 is bonded to H75, C69, C66 and Ru62.", "eV": {"r²SCAN+rVV10": -4.29, "rev-vdW-DF2": -4.06, "RPBE": -1.79}, "agreement": "The slab's 2 methods with dispersion agree on the sign, and span 0.23 eV, or 5% of r²SCAN+rVV10's value. RPBE, without dispersion, has the same sign as r²SCAN+rVV10."}], "notes": ["Where two minima follow each other on the path, the saddle between them wasn't located. They can differ in conformation or in bonding.", "No rate is given, since the barrier or the vibrations that were calculated don't support one.", "In rev-vdW-DF2 the atoms' moments differ much from r²SCAN+rVV10's in the path's end.", "In RPBE the atoms' moments differ much from r²SCAN+rVV10's in the path's end."], "states": {"about": "All of these are r²SCAN+rVV10's, unless a key names another method. An atom's number is its place in the cell, and a bonded neighbour is any atom within about 1.3 times the sum of the covalent radii, which at a saddle can be a mere contact. Energies count from the surface before the step, with any arriving gas far away. An imaginary wavenumber is from DFT's curvature along a direction that the optimiser's model gave, so its size is a lower limit. Stiff vibrations are the harmonic ones above 1300 cm⁻¹, of the atoms around the reacting bonds alone. Atoms' moments are Hirshfeld's. Where a molecule has no bound empty level, its LUMO is a state of its box. A d band's centre is taken from 10 eV below the Fermi level to 5 eV above. The dipole is the whole cell's, and is positive where its positive end is on top.", "in_order": [{"state": "the surface before the step", "is": "a minimum", "bonded_neighbours_Å": {"Ru51": "9 Ru at 2.57 to 2.70", "Ru55": "9 Ru at 2.57 to 2.70"}, "bader_charges_e": {"Ru51": -0.06, "Ru55": -0.06}, "work_function_eV": 5.15, "d_band_centres_from_the_fermi_level_eV": {"Ru51": -1.65, "Ru55": -1.65}, "dipole_e_Å": 0.02}, {"state": "the arriving gas", "is": "a molecule of CoC₁₀H₁₀", "lengths_Å": {"Co65–C66": 2.12, "Co65–C67": 2.06, "Co65–C68": 2.12, "Co65–C69": 2.09, "Co65–C70": 2.07}, "bonded_neighbours_Å": {"Co65": "10 C at 2.06 to 2.12", "C66": "H71 1.08, C70 1.41, C67 1.43, Co65 2.12", "C67": "H72 1.08, C66 1.43, C68 1.43, Co65 2.06", "C68": "H73 1.08, C69 1.41, C67 1.43, Co65 2.12", "C69": "H74 1.08, C68 1.41, C70 1.44, Co65 2.09", "C70": "H75 1.08, C66 1.41, C69 1.44, Co65 2.07"}, "bader_charges_e": {"Co65": 0.79, "C66": -0.1, "C67": -0.14, "C68": -0.1, "C69": -0.12, "C70": -0.13}, "moments_muB": {"molecule": 1.0, "Co65": 0.81}, "homo_lumo_gap_eV": {"r²SCAN+rVV10": 0.87}}, {"state": "the path's start", "is": "a minimum", "energy_eV": -1.91, "lengths_Å": {"Co65–C66": 2.15, "Co65–C67": 2.15, "Co65–C68": 2.08, "Co65–C69": 2.11, "Co65–C70": 2.08, "Co65–Ru55": 4.22, "C66–Ru51": 2.37}, "other_bonds_since_the_reactants": "Ru51–C67, Ru55–C68 and Ru56–C70 formed"}, {"state": "intermediate 1", "is": "a minimum", "energy_eV": -1.92, "lengths_Å": {"Co65–C66": 2.1, "Co65–C67": 2.12, "Co65–C68": 2.12, "Co65–C69": 2.11, "Co65–C70": 2.13, "Co65–Ru55": 4.24, "C66–Ru51": 2.62}, "stiff_vibrations_per_cm": [1350, 1354, 3145, 3187, 3192, 3196, 3206], "bonded_neighbours_Å": {"Ru51": "C67 2.28, 9 Ru at 2.59 to 2.75", "Ru55": "C68 2.39, C69 2.44, 9 Ru at 2.63 to 2.73", "Co65": "10 C at 2.09 to 2.13", "C66": "H71 1.08, C67 1.46, C70 1.46, Co65 2.10", "C67": "H72 1.08, C66 1.46, C68 1.47, Co65 2.12, Ru51 2.28", "C68": "H73 1.08, C69 1.45, C67 1.47, Co65 2.12, Ru55 2.39", "C69": "H74 1.08, C68 1.45, C70 1.47, Co65 2.11, Ru55 2.44", "C70": "H75 1.08, C66 1.46, C69 1.47, Co65 2.13, Ru56 2.25"}, "bader_charges_e": {"Ru51": 0.06, "Ru55": 0.04, "Co65": 0.8, "C66": -0.19, "C67": -0.2, "C68": -0.2, "C69": -0.19, "C70": -0.2, "sum over the atoms from the gas": -0.07}, "moments_muB": {"cell": 1.64, "Ru51": 0.09, "Ru55": 0.1, "Co65": 1.11, "C66": 0.0, "C67": 0.0, "C68": -0.01, "C69": -0.01, "C70": 0.0}, "work_function_eV": 3.81, "dipole_e_Å": 0.75, "other_bonds_since_the_reactants": "Ru51–C67, Ru55–C68, Ru55–C69 and Ru56–C70 formed"}, {"state": "the saddle", "is": "a saddle", "energy_eV": -1.45, "lengths_Å": {"Co65–C66": 3.7, "Co65–C67": 3.12, "Co65–C68": 2.07, "Co65–C69": 2.28, "Co65–C70": 3.32, "Co65–Ru55": 3.88, "C66–Ru51": 2.39}, "imaginary_wavenumber_per_cm": 42, "stiff_vibrations_per_cm": [1342, 1373, 2803, 2939, 3155, 3170, 3188], "bonded_neighbours_Å": {"Ru51": "C67 2.29, C66 2.39, 9 Ru at 2.66 to 2.73", "Ru55": "C68 2.18, C69 2.47, 9 Ru at 2.57 to 2.75", "Co65": "C68 2.07, C76 2.08, C80 2.09, C77 2.12, C79 2.15, C78 2.18, C69 2.28", "C66": "H71 1.08, C67 1.42, C70 1.46, Ru51 2.39", "C67": "H72 1.08, C66 1.42, C68 1.47, Ru51 2.29", "C68": "H73 1.12, C69 1.47, C67 1.47, Co65 2.07, Ru55 2.18", "C69": "H74 1.10, C70 1.46, C68 1.47, Co65 2.28, Ru55 2.47", "C70": "H75 1.08, C69 1.46, C66 1.46, Ru56 2.15"}, "bader_charges_e": {"Ru51": 0.06, "Ru55": 0.1, "Co65": 0.75, "C66": -0.12, "C67": -0.12, "C68": -0.31, "C69": -0.24, "C70": -0.12, "sum over the atoms from the gas": -0.31}, "moments_muB": {"cell": 2.16, "Ru51": 0.0, "Ru55": 0.01, "Co65": 1.88, "C66": 0.0, "C67": 0.01, "C68": 0.03, "C69": 0.0, "C70": 0.01}, "work_function_eV": 4.16, "dipole_e_Å": 0.56, "other_bonds_since_the_reactants": "Ru56–C70 formed"}, {"state": "the path's end", "is": "a minimum", "energy_eV": -4.18, "lengths_Å": {"Co65–C66": 6.15, "Co65–C67": 5.35, "Co65–C68": 3.93, "Co65–C69": 4.1, "Co65–C70": 5.55, "Co65–Ru55": 3.68, "C66–Ru51": 2.52}, "bonded_neighbours_Å": {"Ru51": "C67 2.18, C66 2.52, 9 Ru at 2.59 to 2.75", "Ru55": "C68 2.28, C69 2.37, 9 Ru at 2.65 to 2.73", "Co65": "C76 2.13, C77 2.13, C80 2.13, C79 2.13, C78 2.13, Ru58 2.38, Ru54 2.44, Ru59 2.47", "C66": "H71 1.09, C67 1.44, C70 1.45, Ru51 2.52", "C67": "H72 1.08, C66 1.44, C68 1.47, Ru51 2.18", "C68": "H73 1.08, C69 1.43, C67 1.47, Ru55 2.28", "C69": "H74 1.08, C68 1.43, C70 1.46, Ru55 2.37", "C70": "H75 1.08, C66 1.45, C69 1.46, Ru56 2.15"}, "bader_charges_e": {"Ru51": 0.1, "Ru55": 0.09, "Co65": 0.4, "C66": -0.14, "C67": -0.13, "C68": -0.13, "C69": -0.13, "C70": -0.13, "sum over the atoms from the gas": -0.33}, "moments_muB": {"cell": 1.59, "Ru51": -0.01, "Ru55": 0.03, "Co65": 1.26, "C66": 0.0, "C67": 0.0, "C68": 0.0, "C69": 0.0, "C70": 0.0}, "work_function_eV": 4.02, "dipole_e_Å": 0.64, "other_bonds_since_the_reactants": "Ru51–C67, Ru54–Co65, Ru55–C68, Ru55–C69, Ru56–C70, Ru58–Co65 and Ru59–Co65 formed"}]}, "structures": {"about": "Positions in Å of the reacting groups and the atoms that hold them, with the vacuum along +z. The slab is periodic in its plane, so two bonded atoms may be printed a cell apart. The minima and saddles are r²SCAN+rVV10's.", "the path's start": "Ru51 -1.37 5.45 12.39; Ru54 2.71 3.10 12.30; Ru55 1.36 5.44 12.33; Ru56 -0.01 7.80 12.33; Ru58 5.39 3.11 12.31; Ru59 4.07 5.44 12.30; Co65 0.06 6.27 16.26; C66 -1.27 6.35 14.57; C67 -0.57 5.08 14.58; C68 0.87 5.36 14.58; C69 1.05 6.81 14.48; C70 -0.27 7.43 14.57; H71 -2.30 6.49 14.87; H72 -1.00 4.14 14.88; H73 1.64 4.65 14.85; H74 1.99 7.32 14.68; H75 -0.46 8.46 14.85; C76 -0.93 5.73 18.03; C77 0.35 5.12 17.97; C78 1.33 6.16 17.92; C79 0.66 7.41 17.92; C80 -0.75 7.14 17.97; H81 -1.88 5.22 18.06; H82 0.55 4.06 17.97; H83 2.40 6.02 17.86; H84 1.12 8.38 17.85; H85 -1.53 7.89 17.96", "the saddle": "Ru51 -1.35 5.45 12.41; Ru54 2.71 3.09 12.29; Ru55 1.35 5.43 12.31; Ru56 -0.01 7.82 12.30; Ru58 5.39 3.11 12.31; Ru59 4.08 5.44 12.31; Co65 2.15 5.68 16.09; C66 -1.10 6.53 14.53; C67 -0.52 5.23 14.54; C68 0.94 5.38 14.44; C69 1.22 6.82 14.35; C70 -0.05 7.54 14.43; H71 -2.09 6.75 14.90; H72 -0.99 4.35 14.98; H73 1.68 4.57 14.63; H74 2.20 7.30 14.50; H75 -0.13 8.50 14.91; C76 2.91 5.22 17.97; C77 3.67 4.50 16.99; C78 4.31 5.44 16.14; C79 3.95 6.75 16.58; C80 3.09 6.62 17.71; H81 2.34 4.79 18.77; H82 3.73 3.43 16.91; H83 4.95 5.21 15.30; H84 4.25 7.67 16.11; H85 2.67 7.43 18.28", "the path's end": "Ru51 -1.37 5.43 12.33; Ru54 2.62 3.07 12.34; Ru55 1.33 5.46 12.40; Ru56 0.00 7.82 12.30; Ru58 5.49 3.06 12.32; Ru59 4.06 5.52 12.35; Co65 4.12 3.80 14.12; C66 -1.20 6.87 14.39; C67 -0.96 5.45 14.47; C68 0.50 5.27 14.52; C69 1.11 6.56 14.49; C70 0.06 7.57 14.44; H71 -2.15 7.33 14.65; H72 -1.65 4.76 14.94; H73 0.97 4.38 14.91; H74 2.12 6.77 14.82; H75 0.18 8.55 14.89; C76 3.18 3.16 15.92; C77 4.34 2.37 15.68; C78 5.47 3.23 15.67; C79 5.01 4.55 15.90; C80 3.60 4.51 16.06; H81 2.17 2.78 15.99; H82 4.34 1.30 15.51; H83 6.49 2.92 15.50; H84 5.63 5.44 15.93; H85 2.96 5.36 16.26"}, "notes_on_the_results": {"doubts": ["Another proposed path, which might be lower, came to nothing in DFT. The path has a hump, at which no saddle was found.", "At the saddle none of the step's own bonds is clearly forming or breaking: each is either well beyond a bond's length or little changed by the unstable mode, in which Co65 moves most. So it's either a very loose saddle or that of another motion on the way, such as a group's turning. Values that rest on it are this path's, and a better path may lie lower."]}, "run_times": ["search for the step's paths with the learned potential PET-MAD and D3(BJ), 2 runs (85 atoms): 10,294 to 13,768 s each on 16 vCPUs (AMD EPYC, Intel Xeon).", "first guesses at the step's saddles with the learned potential PET-MAD and D3(BJ), 2 runs (85 atoms): 325 to 331 s each on 16 vCPUs (AMD EPYC).", "searches for saddles and their ends with a learned potential, and not DFT, 6 runs (85 atoms): 18 to 884 s each on one shared H100.", "turning groups about their bonds, with no energies, 2 runs: 1 to 2 s each on 4 vCPUs (AMD EPYC, Intel Xeon).", "relaxations with a learned potential, and not DFT, 3 runs (85 atoms): 18 to 65 s each on one shared H100.", "checks of the proposed structures with the learned potential PET-MAD and D3(BJ), 3 runs (85 atoms): 18 to 132 s each on 8 vCPUs (Intel Xeon).", "r²SCAN+rVV10 relaxation in our DFT code, with the learned potential PET-MAD choosing the steps (64 atoms): 105 s on 16 vCPUs (AMD EPYC).", "r²SCAN+rVV10 single point in our DFT code, with a search for lower electronic states (64 atoms): 568 s on 16 vCPUs (AMD EPYC).", "r²SCAN+rVV10 relaxation of a molecule in our DFT code, with the learned potential PET-MAD choosing the steps (21 atoms): 68 s on 16 vCPUs (AMD EPYC).", "r²SCAN+rVV10 single point of a molecule in our DFT code, with a search for lower electronic states (21 atoms): 27 s on 16 vCPUs (AMD EPYC).", "r²SCAN+rVV10 search for saddles and their ends in our DFT code, with the learned potential PET-MAD choosing the steps, 2 runs (85 atoms): 22,029 to 54,077 s each on 32 vCPUs (AMD EPYC, Intel Xeon).", "r²SCAN+rVV10 relaxation in our DFT code, with the learned potential PET-MAD choosing the steps, 11 runs (85 atoms): 357 to 2,704 s each on 32 vCPUs (AMD EPYC, Intel Xeon).", "r²SCAN+rVV10 single point in our DFT code, with a search for lower electronic states, 15 runs (85 atoms): 275 to 1,746 s each on 32 vCPUs (AMD EPYC, AMD EPYC 9755, Intel Xeon).", "search for the lowest product with the learned potential PET-MAD and D3(BJ) (85 atoms): 666 s on 16 vCPUs (AMD EPYC).", "rev-vdW-DF2 single point of a molecule in our DFT code, with a search for lower electronic states (21 atoms): 26 s on 16 vCPUs (AMD EPYC).", "RPBE single point of a molecule in our DFT code, with a search for lower electronic states (21 atoms): 19 s on 16 vCPUs (AMD EPYC).", "rev-vdW-DF2 single point in our DFT code, with a search for lower electronic states (64 atoms): 333 s on 16 vCPUs (AMD EPYC).", "RPBE single point in our DFT code, with a search for lower electronic states (64 atoms): 264 s on 16 vCPUs (AMD EPYC).", "rev-vdW-DF2 single point in our DFT code, with a search for lower electronic states, 3 runs (85 atoms): 194 to 464 s each on 32 vCPUs (Intel Xeon).", "RPBE single point in our DFT code, with a search for lower electronic states, 3 runs (85 atoms): 131 to 160 s each on 32 vCPUs (AMD EPYC).", "r²SCAN+rVV10 force constants by finite differences in our DFT code, 5 runs (85 atoms): 1,996 to 6,283 s each on 32 vCPUs (AMD EPYC, AMD EPYC 9755, Intel Xeon).", "r²SCAN+rVV10 force constants by finite differences in our DFT code, 3 runs (21 to 64 atoms): 427 to 496 s each on 16 vCPUs (AMD EPYC).", "rev-vdW-DF2 single points on 3 structures in our DFT code, with a search for lower electronic states (85 atoms): 566 s on 32 vCPUs (Intel Xeon).", "RPBE single points on 3 structures in our DFT code, with a search for lower electronic states (85 atoms): 672 s on 32 vCPUs (Intel Xeon)."]}